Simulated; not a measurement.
{"fragment": "Ir(C2H4)Cp", "formula": "IrC7H9", "abbreviations": {"Cp": "cyclopentadienyl, C5H5"}, "face": "Ir(211)", "about": "Part of a network of reactions for the thermal atomic layer deposition of Ir on itself. The slab was cut from the crystal at rev-vdW-DF2's lattice (a = 3.859 Å), and is 8.5 Å thick, with its lowest 50% of atoms held. It has (111) terraces three atoms wide, between (100) steps. In rev-vdW-DF2's tests of this slab with Cl, CO and an adatom, a finer k-mesh than the energies' moved an energy of adsorption by up to 0.008 eV (0.4%), a wider cell (where the site was the same) by 0.009 eV (0.5%), and more held layers by 0.02 eV (1.2%), where the percentages are of those energies' mean size.", "method": "Plane-wave PAW DFT. rev-vdW-DF2 made the structures and vibrations, from starts that learned potentials proposed, and r²SCAN+rVV10, optB88-vdW and RPBE are single points on those structures. optB88-vdW is close kin to rev-vdW-DF2, so their agreement shows little, and RPBE has no dispersion, so it binds large fragments too weakly. A star marks what is adsorbed. Each fragment is alone in its cell on a clean face, where a film that grows is crowded and rough. Energies are electronic, with no zero-point energy unless they say so. The slab is Ir72, with its lowest 36 atoms held, in a cell of 1.09 nm² by 25 Å, with a dipole correction. Its k-mesh is 2×2 shifted for structures and 3×3 shifted for energies, which are extrapolated from a Gaussian smearing of 0.2 eV. Each energy had a search for lower electronic states. rev-vdW-DF2's also tested for a magnet, and the other methods have spin only where it found one. Free molecules and solids were relaxed in rev-vdW-DF2 too, in cells and meshes of their own, and each method has one cutoff for them and the slab. Atoms count as bonded within 1.22 times the sum of their covalent radii plus 0.1 Å, and hollows of different stacking aren't told apart. Wavenumbers are with the slab held still, so by the reduced mass the stretch of a bond to one of its atoms is too low, by up to about half where that atom is much the lighter.", "search": "The learned potential PET-MAD relaxed 112 starts, which were made by docking it at random sites. It then tried 96 changes to the lowest. Another learned potential relaxed 144 more starts. DFT relaxed 5 of the proposed structures.", "known_errors": ["Against 9 binding energies of H, O and small molecules on Ru, Rh and Ir, derived from measurements, the mean absolute error was 0.33 eV (29% of the mean size) in rev-vdW-DF2, 0.49 (43%) in r²SCAN+rVV10, 0.33 (29%) in optB88-vdW and 0.29 (25%) in RPBE. In rev-vdW-DF2, all of them were too strong. RPBE's error is mostly that of NH₃ and two alkanes, which it binds too weakly or not at all. In rev-vdW-DF2, 7 differences between them of over 0.2 eV (0.61 on average) were 25% off, and 100% had the right sign. So rev-vdW-DF2 missed our pass mark (0.2 eV and 25%, with differences under 50% off and 85% right in sign). Trends between faces are barely tested. No measured case had a halogen, a precursor or a large ligand, or was on Mo or a compound.", "In all 26 whole reactions that were checked against tabulated enthalpies (of metal halides, carbonyls and RuO₄), all four methods put the way from the gaseous precursor to the film too far uphill, by a mean 1.6 to 1.9 eV a molecule (47% to 57% of the mean size). Their spread doesn't show this error, and how it's shared among the steps is unknown.", "A random 75 early fragments were searched again, about three times as hard and from another seed. In rev-vdW-DF2 that found a state over 0.1 eV lower (3% of a mean formation energy) in 6 of them, by at most 0.8 eV. The larger ones among them had had about 50 to 65 starts on PET-MAD, where later ones have 112."], "first_starts_that_became_something_else_on_PET-MAD": {"Ir(Cp)* + C2H4*": 3, "Ir(CH2CH)(Cp)* + H*": 3, "IrH(cyclo[CCHCHCHCH])(CH2CH)* + H*": 2, "Ir(cyclo[CCHCHCHCH])(C2H4)* + H*": 2, "others": 4}, "formation_energy_eV": {"reaction": "Ir(solid) + 7 CH4(g) → Ir(C2H4)(Cp)* + 9.5 H2(g)", "rev-vdW-DF2": 4.96, "r²SCAN+rVV10": 5.41, "optB88-vdW": 5.05, "RPBE": 7.56, "range": "2.60 eV, 45% of their mean size (0.45 eV without RPBE)", "signs": "agree"}, "in_rev-vdW-DF2": {"bonded": "Ir to 5 Ir; C to 1 Ir (×4)", "bonds_to_the_slab_Å": {"Ir1–Ir(s)": [2.65, 2.65, 2.73, 2.81, 2.83], "C10–Ir(s)": [2.22], "C12–Ir(s)": [2.19], "C14–Ir(s)": [2.24], "C16–Ir(s)": [2.2]}, "own_bonds_Å": {"Ir1–C2": 2.19, "Ir1–C5": 2.19, "C2–C5": 1.41, "Ir1–C8": 2.14, "C8–C10": 1.48, "C10–C12": 1.44, "C12–C14": 1.49, "C8–C16": 1.49, "C14–C16": 1.43}, "bader_charge_e": 0.03, "bader_charges_e": {"Ir1": 0.24, "C2": -0.1, "C5": -0.09, "C8": -0.08, "C10": -0.09, "C12": -0.09, "C14": -0.09, "C16": -0.09}, "work_function_eV": {"clean": 5.53, "with_it": 4.36}, "d_band_centre_of_the_bonded_atoms_when_clean_eV": -2.1, "largest_move_of_a_slab_atom_Å": 0.18, "wavenumbers_cm-1": "68 93 118 131 147 153 175 228 255 337 359 378 402 450 579 633 673 754 759 773 797 803 856 870 902 922 932 947 952 962 990 1035 1049 1152 1187 1228 1249 1288 1333 1363 1400 1467 2917 3007 3027 3079 3087 3093 3095 3103 3108", "poses_and_their_eV_above_it_on_the_structures_mesh": [["Ir to 5 Ir; C to 1 Ir (×4)", 0.0], ["Ir to 5 Ir; C to 1 Ir (×5)", 0.02], ["Ir to 5 Ir; C to 1 Ir (×3); H to 1 Ir", 0.07], ["Ir to 5 Ir; C to 2 Ir; H to 1 Ir; C to 1 Ir (×3)", 0.13], ["Ir to 5 Ir; C to 2 Ir (×2); H to 1 Ir; C to 1 Ir", 0.19]], "structure_Å": "Ir1 0.00 0.00 0.90; C2 1.25 0.94 2.43; H3 1.73 1.85 2.06; H4 0.67 1.08 3.34; C5 1.81 -0.32 2.11; H6 2.71 -0.37 1.48; H7 1.69 -1.18 2.76; C8 -0.84 -0.99 2.60; H9 -0.45 -0.55 3.53; C10 -2.29 -0.82 2.33; H11 -2.86 0.00 2.76; C12 -2.84 -2.08 1.93; H13 -3.88 -2.37 2.07; C14 -1.74 -3.09 1.95; H15 -1.93 -4.15 2.07; C16 -0.54 -2.43 2.36; H17 0.29 -2.94 2.83; Ir(s) 1.08 -0.85 -1.37; Ir(s) -1.07 0.89 -1.35; Ir(s) 1.37 1.74 -0.69; Ir(s) -2.55 -0.89 0.12; Ir(s) -0.44 -2.70 0.17"}, "notes_on_the_results": {"doubts": ["It has a ring that lies on the slab, and holds its Ir by only one carbon, so it's well on the way to splitting."]}, "run_times": ["a search for a fragment's poses with the learned potential PET-MAD (89 atoms): 1,087 s on 16 vCPUs (Intel Xeon).", "relaxations with a learned potential, and not DFT (89 atoms): 37 s on one shared H100.", "rev-vdW-DF2 relaxation of a slab, 6 runs (72 to 89 atoms): 37 to 367 s each on 16 vCPUs (AMD EPYC, Intel Xeon).", "rev-vdW-DF2 single point on a slab, with a search for lower electronic states, 4 runs (72 to 89 atoms): 23 to 502 s each on 16 vCPUs (AMD EPYC, Intel Xeon).", "r²SCAN+rVV10 single point on a slab, with a search for lower electronic states, 2 runs (72 to 89 atoms): 120 to 560 s each on 16 vCPUs (AMD EPYC, Intel Xeon).", "optB88-vdW single point on a slab, with a search for lower electronic states, 2 runs (72 to 89 atoms): 48 to 95 s each on 16 vCPUs (AMD EPYC).", "RPBE single point on a slab, with a search for lower electronic states, 2 runs (72 to 89 atoms): 37 to 39 s each on 16 vCPUs (AMD EPYC).", "rev-vdW-DF2 force constants of an adsorbate by finite differences in the DFT code, 3 runs (89 atoms): 613 to 723 s each on 16 vCPUs (AMD EPYC)."]}